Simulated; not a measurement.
{"formula": "Sr4CrMoO8", "space_group": "C2/m", "property": "Bader charges", "method": {"name": "r²SCAN+U (U = 1 eV on Cr and 2.7 eV on Mo), with Bader's analysis of the density", "program": "our DFT code", "known_error": "In our tests on over 100 crystals, our DFT code's and VASP's mean charges of an element differed by 0.01 e in the median, and by about 0.3 e at most, in perchlorates, where our DFT code's match a calculation with all the electrons."}, "notes": ["Sites are numbered by element in the order of the structure's list, and are given only where an element's atoms differ by 0.05 e or more.", "A Bader charge is not an oxidation state: in a salt it's usually smaller, and in an alloy it also counts how the atoms share the space.", "Our own script averages the atoms' charges, and gives any maximum of the density on a bond between two like atoms of a non-metal or metalloid to those atoms.", "The remaining notes are on the crystal's structure and ground state.", "The gap in r²SCAN+U may be too narrow, but a U on Mo or W can also open a gap in a crystal that is really a metal.", "r²SCAN+U can choose the wrong magnetic order, or give one to a crystal that really has none."], "values": {"mean_charges_e": {"Sr": 1.59, "Cr": 1.88, "Mo": 2.58, "O": -1.35}, "charges_of_unlike_sites_e": {"O1": -1.44, "O2": -1.4, "O3": -1.32, "O4": -1.26}, "mean_basin_volumes_Å3": {"Sr": 16.3, "Cr": 7.4, "Mo": 9.0, "O": 13.7}}, "structure": {"cell": {"a": 5.483, "b": 12.734, "c": 5.48, "beta": 91.37}, "sites": [["Sr", "4g", 0, 0.3512, 0], ["Sr", "4h", 0, 0.1462, 0.5], ["Cr", "2a", 0, 0, 0], ["Mo", "2d", 0, 0.5, 0.5], ["O", "4g", 0, 0.1596, 0], ["O", "4h", 0, 0.3394, 0.5], ["O", "4i", 0.247, 0, 0.7503], ["O", "4i", 0.255, 0, 0.2534]], "relaxed_in": "r²SCAN+U (U = 1 eV on Cr and 2.7 eV on Mo)", "starting_structure": "a guess, made by putting other elements into another crystal's structure, and relaxing or resizing it with learned potentials"}, "ground_state": {"method": "r²SCAN+U", "program": "our DFT code", "energy_above_hull_meV_per_atom": 0, "magnetic_order": "antiferromagnetic"}, "run_times": {"this_property": ["Our DFT code, r²SCAN+U single point with Bader charges (28 atoms, 120 k-points, spin-polarised): 56 s on 16 vCPUs (AMD EPYC)."]}}